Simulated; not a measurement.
{"formula": "Ca2V2O7", "space_group": "C2/m", "property": "orbital make-up of the electronic states", "method": {"name": "r²SCAN, with Löwdin's projections of the states", "program": "our DFT code", "known_error": "In our tests on 61 crystals, our DFT code and VASP agreed within 0.05 eV on a centre and 1 point on a share nine times in ten, but another choice of orbitals often changes a share by 10 to 60% of itself, and typically moves a centre by 0.1 eV, or by 0.3 for an early metal's d and 0.7 for a metal's p."}, "notes": ["Our DFT code projects the states on free atoms' orbitals, made orthogonal by Löwdin's method, and our own script averages over energy, so counts and shares are approximate.", "A shell's centre is the mean energy of the middle 80% of its filled states, over all its element's atoms, and its marks are the means around their 10% and 90% points. Its count includes its share of the bonds, so a formally empty shell has one too.", "What a shell has below the lowest energy that is counted, as in the 2s bands of N, O and F, is left out, so its count can be short.", "Energies are from the valence-band top, and states are counted down to −12 eV. A shell may have gaps between its marks, so its centre is a mean and needn't be a level. Weight in a distant band can pull a mark far out, and the centre too.", "The shares of the highest filled and the lowest empty state are means over any states that are degenerate with them. Those within 0.3 eV can differ, since a flatter band nearby can outweigh that state.", "The rest of the states lies in shells that aren't named, such as most elements' outer s, or in no orbital, as between the atoms. Most metals' empty p shells aren't projected on, so their neighbours' counts and shares take in part of that weight.", "The empty d shell of Ca is projected on for the shares, and not for the counts.", "The d shell of Ca is wide enough to take in part of the neighbours' states, so its weight in the filled states can be too high.", "The remaining notes are on the crystal's structure and ground state.", "In our tests on thirteen oxides of pentavalent V, the gap in r²SCAN was from 13% narrower than the measured one to 30% wider, and more often wider."], "structure": {"cell": {"a": 7.221, "b": 9.262, "c": 4.951, "beta": 102.31}, "sites": [["Ca", "4g", 0, 0.3054, 0], ["V", "4i", 0.225, 0, 0.4105], ["O", "2c", 0, 0, 0.5], ["O", "4i", 0.3864, 0, 0.7123], ["O", "8j", 0.2408, 0.1503, 0.2227]], "relaxed_in": "r²SCAN", "starting_structure": "a calculated one from the Alexandria database"}, "values": {"filled_shells": {"V 3d": {"electrons_per_atom": 2.9, "centre_eV": -2.85, "lower_mark_eV": -3.8, "upper_mark_eV": -1.9}, "O 2p": {"electrons_per_atom": 4.9, "centre_eV": -1.74, "lower_mark_eV": -3.3, "upper_mark_eV": -0.3}}, "shares_within_0.3_eV_of_the_valence_band_top_percent": {"O 2p": 96, "Ca 3d": 2, "V 3d": 1, "the rest": 1}, "shares_within_0.3_eV_of_the_conduction_band_bottom_percent": {"V 3d": 71, "O 2p": 22, "Ca 3d": 3, "the rest": 3}, "shares_of_the_highest_filled_state_percent": {"O 2p": 98, "Ca 3d": 1, "the rest": 1}, "shares_of_the_lowest_empty_state_percent": {"V 3d": 71, "O 2p": 17, "Ca 3d": 7, "the rest": 5}}, "ground_state": {"method": "r²SCAN", "program": "our DFT code", "energy_above_hull_meV_per_atom": 0, "magnetic_order": "none"}, "run_times": {"this_property": ["Our DFT code, r²SCAN single point with density of states, 2 runs (11 atoms, 5×5×5 k-mesh, 1,200-point k-mesh for the density of states): 16 to 22 s each on 16 vCPUs (AMD EPYC).", "Of these, the runs added for the analysis of the shells (methods run: r²SCAN) used 4.3 vCPU-minutes.", "Of these, the runs added for the analysis of the band edges (methods run: r²SCAN) used 5.9 vCPU-minutes.", "A calculation may also rest on runs that weren't added for it."]}}